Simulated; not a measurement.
{"formula": "NdIr2", "space_group": "Fd-3m", "property": "relaxed structure and ground state", "method": {"name": "r²SCAN-L", "program": "VASP 6.6.1", "in_general": "The crystal is relaxed with density functional theory in VASP, a plane-wave PAW code, using r²SCAN-L, a meta-GGA functional that takes the density's Laplacian in place of the orbitals' kinetic energy, with spin. DFT starts from a learned potential's guess (PET-MAD or PET-OMat) where that lies near the starting structure, and from the starting structure too where the guess goes far. A few collinear magnetic orders are tried wherever a moment survives, and the relaxation keeps the starting symmetry unless such an order lowers it. All this is at 0 K, for perfectly ordered crystals, without zero-point energy, spin–orbit coupling, a Hubbard U or long-range dispersion forces. VASP gives the energies, forces and stresses, and our own optimiser moves the atoms and the cell, with the stress corrected for the finite cutoff. With moments it converges badly in VASP at these settings. In our tests on 16 small magnets a tenth of its runs failed, and only four crystals had a result after four or more hours on 16 CPUs. Four elements that it doesn't take here converged in it to energies that seem too low by over 0.1 eV per atom, and a compound could do the same.", "caveats": ["Holding 4f in the core can leave false steps in formation energy against La and Lu, which keep it in the valence. We haven't measured them in r²SCAN-L. A frozen 4f shell overstates the lanthanides' contraction. In our r²SCAN tests against measured cells, insulators' volumes were typically 2% too large with Pr or Nd and 1 to 2% too small with Dy to Tm, against 0.5% too large with Y, La or Lu.", "In our tests this functional took one or more elements, which it isn't run on, to energies that seem too low by over 0.1 eV per atom. A compound could do the same.", "Our PAW files hold the 4f electrons of Nd in the core, as those of a trivalent ion, so its 4f moments and levels are left out unless a method treats that shell by name."]}, "notes": ["Nd is calculated as trivalent, with its 4f electrons held in the core, so their moment and levels are left out.", "Holding 4f in the core can leave false steps in formation energy against La and Lu, which keep it in the valence. We haven't measured them in r²SCAN-L. A frozen 4f shell overstates the lanthanides' contraction. In our r²SCAN tests against measured cells, insulators' volumes were typically 2% too large with Pr or Nd and 1 to 2% too small with Dy to Tm, against 0.5% too large with Y, La or Lu."], "structure": {"origin_choice": 2, "cell": {"a": 7.692}, "sites": [["Nd", "8a", 0.125, 0.125, 0.125], ["Ir", "16d", 0.5, 0.5, 0.5]], "relaxed_in": "r²SCAN-L", "starting_structure": "a measured one from the Crystallography Open Database", "before_relaxation": {"space_group": "Fd-3m", "origin_choice": 2, "cell": {"a": 7.605}, "sites": [["Nd", "8a", 0.125, 0.125, 0.125], ["Ir", "16d", 0.5, 0.5, 0.5]]}}, "values": {"volume_Å3_per_atom": 18.96, "density_g_per_cm3": 15.43, "formation_energy_eV_per_atom": -0.774, "band_gap_eV": 0.0, "magnetic_order_without_4f_moments": "none"}, "measured": ["Measured at an unlisted temperature: a = 7.605 Å (Lawrence et al., Physical Review B 29, 568, 1984; COD 1538594). The relaxed volume is 3.5% larger."], "notes_on_the_results": {"notes": ["Relaxed NdIr₂: space group Fd-3m, 6 atoms in the primitive cell, 18.96 Å³ per atom, 15.43 g/cm³", "Neighbours: Nd has 12 Ir at 3.19 Å and 4 Nd at 3.33 Å. Ir has 6 Ir at 2.72 Å and 6 Nd at 3.19 Å [icosahedron].", "Formation energy: −0.774 eV per atom, from double hcp Nd (space group P6_3/mmc) and fcc Ir (space group Fm-3m).", "Magnetism: no moments. No lower state came from starting with parallel spins. Nd's 4f moment is left out, since its 4f electrons are held in the core.", "Band gap (r²SCAN-L): none, so it is a metal. The density of states at the Fermi level, averaged over about 0.1 eV, is 0.41 per eV per atom."]}, "run_times": {"this_calculation": ["VASP, r²SCAN-L single point, 4 runs (6 atoms): from 84 s (4×4×4 k-mesh, spin-polarised, light settings) to 3.8 min (6×6×6 k-mesh, spin-polarised, light settings) on 4 vCPUs (AMD EPYC), summing to 10 min.", "The learned potential PET-OMat, finite-difference Hessian to precondition DFT's relaxation (6 atoms): 10 s on 4 vCPUs (AMD EPYC).", "VASP, r²SCAN-L relaxation (6 atoms, 6×6×6 k-mesh, 3 steps): 4.0 min on 4 vCPUs (AMD EPYC).", "VASP, r²SCAN-L single point with band energies (6 atoms, 7×7×7 k-mesh, bands at 45 k-points): 4.8 min on 4 vCPUs (AMD EPYC).", "Together these used 76 vCPU-minutes."]}}